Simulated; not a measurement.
{"formula": "Tl3Sc3US8", "space_group": "R-3m", "property": "Bader charges", "method": {"name": "r²SCAN+rVV10, with Bader's analysis of the density", "program": "our DFT code", "known_error": "In our tests on over 100 crystals, our DFT code's and VASP's mean charges of an element differed by 0.01 e in the median, and by about 0.3 e at most, in perchlorates, where our DFT code's match a calculation with all the electrons."}, "notes": ["Sites are numbered by element in the order of the structure's list, and are given only where an element's atoms differ by 0.05 e or more.", "A Bader charge is not an oxidation state: in a salt it's usually smaller, and in an alloy it also counts how the atoms share the space.", "Our own script averages the atoms' charges, and gives any maximum of the density on a bond between two like atoms of a non-metal or metalloid to those atoms.", "The values leave out spin–orbit coupling.", "The remaining notes are on the crystal's structure and ground state.", "A partly filled 5f shell has several states in r²SCAN, and a calculation can end in one that is up to 0.1 eV per atom above the lowest, with another gap and another ranking of the magnetic orders.", "The ground state's moments on uranium are the spins alone, without the orbital moments that spin–orbit coupling brings. The real moments on uranium, and their order, may be quite different, or they may vanish.", "r²SCAN puts the filled 5f levels of uranium too high and the empty ones too low, so the real gap may be much wider than r²SCAN's.", "With spin–orbit coupling a gap in r²SCAN+rVV10 is usually too narrow, so it needn't be nearer the real one than the gap without.", "r²SCAN+rVV10 can choose the wrong magnetic order, or give one to a crystal that really has none."], "caution": "The crystal's structure or ground state is in some doubt; see the notes after the results.", "values": {"mean_charges_e": {"Tl": 0.64, "Sc": 1.87, "U": 2.1, "S": -1.2}, "charges_of_unlike_sites_e": {"S1": -1.25, "S2": -1.18}, "mean_basin_volumes_Å3": {"Tl": 29.6, "Sc": 10.2, "U": 19.0, "S": 28.8}}, "structure": {"cell": {"a": 7.622, "c": 22.328}, "sites": [["Tl", "9d", 0.5, 0, 0.5], ["Sc", "9e", 0.5, 0, 0], ["U", "3a", 0, 0, 0], ["S", "6c", 0, 0, 0.2705], ["S", "18h", 0.1609, 0.8391, 0.6022]], "relaxed_in": "r²SCAN+rVV10", "starting_structure": "a calculated one from the Alexandria database"}, "ground_state": {"method": "r²SCAN+rVV10", "program": "our DFT code", "energy_above_hull_meV_per_atom": 28, "magnetic_order": "antiferromagnetic"}, "notes_on_the_results": {"notes": ["The remaining notes are on the crystal's structure and ground state.", "A distortion to a lower symmetry strains the crystal by up to 0.3%, which is averaged out in the structure that is given.", "The ground state's band edges weren't searched for again with spin–orbit coupling, so its gap with that may be too wide."]}, "run_times": {"this_property": ["Our DFT code, r²SCAN+rVV10 single point with Bader charges (30 atoms, 75 k-points, spin-polarised): 11 min on 16 vCPUs (Intel Xeon)."]}}